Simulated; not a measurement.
{"formula": "Sn", "space_group": "P6/mmm", "property": "band gap", "method": {"name": "HSE06, without phonons or spin–orbit coupling", "program": "dft", "known_error": "In our tests HSE06 closed several narrow gaps, of up to 0.3 eV, and an optical one of 0.75 eV. A zero can also be false where the real crystal has a lower symmetry."}, "notes": ["The remaining notes are on the crystal's structure and ground state.", "r²SCAN puts grey tin, the reference for Sn, about 0.1 eV per atom too far below white tin, the metal (against the real difference in Mehl et al., arXiv:2010.07168). So a metal's formation energy can be about 0.1 eV too high for each Sn atom, as our fit to measured intermetallics also finds, with a wide scatter. That changes its energy above the hull only where elemental Sn is a competing phase."], "caution": "The crystal's structure or ground state is in some doubt; see the notes after the results.", "values": {"band_gap_eV": 0.0, "band_gap_with_spin_orbit_eV": null}, "measured": ["Measured on Sn (Fd-3m): band gap 0 eV (at an unstated temperature).", "Measured on Sn (α): band gap 0.0 eV (300 K, direct).", "Measured on Sn (α): band gap 0.0 eV (0 K, direct)."], "structure": {"cell": {"a": 3.241, "c": 3.025}, "sites": [["Sn", "1a", 0, 0, 0]], "relaxed_in": "r²SCAN", "starting_structure": "a calculated one from the Open Quantum Materials Database"}, "ground_state": {"method": "r²SCAN", "program": "dft", "energy_above_hull_meV_per_atom": 136, "band_gap_eV": 0.0, "band_gap_with_spin_orbit_eV": 0.0, "magnetic_order": "none"}, "notes_on_the_results": {"notes": ["HSE06 with spin–orbit coupling wasn't run, since so plain a metal would have no gap with it either.", "The remaining notes are on the crystal's structure and ground state.", "The crystal's relaxation began in space group Cmce with 4 atoms in the primitive cell, and ended within 0.03 Å of the higher symmetry of space group P6/mmm.", "Another structure of this formula, a measured one (COD 9008568) in space group Fd-3m, lies 135 meV per atom below the crystal."]}, "run_times": {"this_property": ["HSE06 single point with band energies (1 atom, 9×9×9 k-mesh, bands at 4 k-points): 6 s on 16 vCPUs (Intel Xeon)."]}}